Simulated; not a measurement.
{"formula": "C16H12Cl4N2", "space_group": "P2_1/c", "property": "electric field gradients and quadrupole couplings", "method": {"name": "r²SCAN+rVV10", "program": "dft", "known_error": "In our tests on 74 crystals, 83 quadrupole couplings of various elements lay typically 10% from the measured ones, and within 25% four times in five, though small ones can be far off."}, "notes": ["The gradients are for atoms at rest. Vzz is the tensor's principal value of largest size. A coupling is the size of eQVzz/h, for the isotope's tabulated quadrupole moment Q (Stone, IAEA, INDC(NDS)-0833, 2021). A site's number counts its element's sites in the structure's order.", "Our tests had no ²H, and no ¹⁴N in a molecule. Where water or a CH₃, NH₃ or NH₄ group turns, a measured coupling is an average, and can be far smaller.", "The remaining notes are on the crystal's structure and ground state.", "In a crystal of molecules, the gap in r²SCAN+rVV10 was typically 35 to 45% narrower than by G₀W₀ in our tests."], "caution": "Some of these results are doubtful; see the notes after them.", "structure": {"cell": {"a": 13.637, "b": 3.852, "c": 14.727, "beta": 99.1}, "sites": [["C", "4e", 0.0788, 0.1627, 0.3621], ["C", "4e", 0.1002, 0.1897, 0.4648], ["C", "4e", 0.1931, 0.1443, 0.0076], ["C", "4e", 0.2054, 0.0429, 0.0999], ["C", "4e", 0.2707, 0.0832, 0.958], ["C", "4e", 0.2923, 0.6141, 0.6408], ["C", "4e", 0.3579, 0.5751, 0.4989], ["C", "4e", 0.3695, 0.6751, 0.5906], ["H", "4e", 0.0052, 0.055, 0.3405], ["H", "4e", 0.084, 0.0817, 0.8311], ["H", "4e", 0.134, -0.0018, 0.3367], ["H", "4e", 0.1456, 0.0855, 0.139], ["H", "4e", 0.2645, 0.1669, 0.8871], ["H", "4e", 0.4178, 0.6213, 0.4601], ["N", "4e", 0.0429, 0.0775, 0.5207], ["Cl", "4e", 0.3034, 0.7394, 0.7547], ["Cl", "4e", 0.4783, 0.8677, 0.6411]], "relaxed_in": "r²SCAN+rVV10", "starting_structure": "a measured one from the Crystallography Open Database"}, "values": {"sites": {"C1": {"Vzz_1e21_V_per_m2": -0.9, "asymmetry": 0.79}, "C2": {"Vzz_1e21_V_per_m2": 3.25, "asymmetry": 0.14}, "C3": {"Vzz_1e21_V_per_m2": 2.44, "asymmetry": 0.31}, "C4": {"Vzz_1e21_V_per_m2": 2.72, "asymmetry": 0.26}, "C5": {"Vzz_1e21_V_per_m2": 2.86, "asymmetry": 0.02}, "C6": {"Vzz_1e21_V_per_m2": -3.05, "asymmetry": 0.97}, "C7": {"Vzz_1e21_V_per_m2": 2.53, "asymmetry": 0.34}, "C8": {"Vzz_1e21_V_per_m2": -2.98, "asymmetry": 0.76}, "H1": {"Vzz_1e21_V_per_m2": 2.83, "asymmetry": 0.0, "isotope": "2H", "quadrupole_coupling_size_MHz": 0.196, "highest_NQR_line_MHz": 0.147}, "H2": {"Vzz_1e21_V_per_m2": 2.81, "asymmetry": 0.03, "isotope": "2H", "quadrupole_coupling_size_MHz": 0.194, "highest_NQR_line_MHz": 0.147}, "H3": {"Vzz_1e21_V_per_m2": 2.76, "asymmetry": 0.02, "isotope": "2H", "quadrupole_coupling_size_MHz": 0.191, "highest_NQR_line_MHz": 0.144}, "H4": {"Vzz_1e21_V_per_m2": 2.89, "asymmetry": 0.05, "isotope": "2H", "quadrupole_coupling_size_MHz": 0.2, "highest_NQR_line_MHz": 0.152}, "H5": {"Vzz_1e21_V_per_m2": 2.87, "asymmetry": 0.07, "isotope": "2H", "quadrupole_coupling_size_MHz": 0.198, "highest_NQR_line_MHz": 0.152}, "H6": {"Vzz_1e21_V_per_m2": 2.85, "asymmetry": 0.07, "isotope": "2H", "quadrupole_coupling_size_MHz": 0.197, "highest_NQR_line_MHz": 0.151}, "N": {"Vzz_1e21_V_per_m2": -9.93, "asymmetry": 0.17, "isotope": "14N", "quadrupole_coupling_size_MHz": 4.91, "highest_NQR_line_MHz": 3.88}, "Cl1": {"Vzz_1e21_V_per_m2": 35.4, "asymmetry": 0.13, "Vzz_axis": "towards a neighbouring C", "isotope": "35Cl", "quadrupole_coupling_size_MHz": 69.9, "highest_NQR_line_MHz": 35.1}, "Cl2": {"Vzz_1e21_V_per_m2": 36.0, "asymmetry": 0.16, "Vzz_axis": "towards a neighbouring C", "isotope": "35Cl", "quadrupole_coupling_size_MHz": 71.0, "highest_NQR_line_MHz": 35.7}}}, "ground_state": {"method": "r²SCAN+rVV10", "program": "dft", "energy_above_hull_meV_per_atom": 313, "magnetic_order": "none"}, "notes_on_the_results": {"notes": ["By Löwdin's projections, Cl1's p orbital along the axis of Vzz holds 1.27 electrons, and the two across it 1.93 each on average; Cl2's p orbital along the axis of Vzz holds 1.26 electrons, and the two across it 1.93 each on average. These counts move charge from anions to cations, so they compare only between sites with like neighbours, and to about 0.03 electron. In our tests such counts followed large changes of a gradient, but not always those of about 10%.", "Where the asymmetry is near 1, Vzz's sign and axis say little.", "The remaining notes are on the crystal's structure and ground state.", "Its volume ends 6% smaller than in the measured structure from which it began. The calculation leaves out thermal and zero-point expansion."]}, "run_times": {"this_property": ["r²SCAN+rVV10 single point with electric field gradients (68 atoms, 60 k-points): 26 s on 16 vCPUs (Intel Xeon).", "r²SCAN+rVV10 single point (68 atoms, 60 k-points): 35 s on 16 vCPUs (Intel Xeon).", "Together these used 16 vCPU-minutes."]}}